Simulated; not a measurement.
{"formula": "LiFe2F6", "space_group": "P4_2nm", "property": "infrared spectrum", "method": {"name": "r²SCAN+U (U = 2.5 eV on Fe), from the harmonic vibrations at Γ and the Born charges, with those charges from Berry phases, and with the electronic permittivity in HSE06", "program": "dft", "known_error": "In our tests of r²SCAN on 200 measured infrared and Raman lines of 41 crystals, half of the frequencies were within 1.6% and nine in ten within 7%, soft ones worst, but no intensity was compared with a measurement; none of those tests was on a magnet."}, "notes": ["In our tests HSE06's electronic permittivity was 5% below the measured one in MnO, and 7 to 25% below PBEsol+U's in four oxides.", "By symmetry, the optical modes are 3B1 + 9B2, seen in Raman spectra alone; 8A1 + 14E, seen in both Raman and infrared spectra; and 3A2, seen in neither.", "Only a few kinds of bond are examined in naming a mode's motion, so it may also stretch others.", "The magnetic order has less symmetry than the atoms, and the modes are averaged over its domains, so any splitting that it causes is left out.", "The lines are at their harmonic, transverse frequencies. Stability away from Γ wasn't calculated. Intensities are areas, averaged over directions and for a mole of the formula as it's written. A relative one has the largest as 100, and is null where symmetry forbids the line. Brackets give the direction of the field that is absorbed. Only the main shares of the kinetic energy are given.", "The remaining notes are on the crystal's structure and ground state.", "In our tests on five chlorides and bromides, the gap in r²SCAN with a U was up to 1.5 eV too narrow. We have tested no fluoride, whose gap may be several eV too narrow.", "r²SCAN+U can choose the wrong magnetic order, or give one to a crystal that really has none."], "caution": "Some of these results are doubtful; see the notes after them.", "structure": {"cell": {"a": 4.666, "c": 9.287}, "sites": [["Li", "2a", 0, 0, 0], ["Fe", "2a", 0, 0, 0.3301], ["Fe", "2a", 0, 0, 0.6624], ["F", "4c", 0.1986, 0.1986, 0.5072], ["F", "4c", 0.1952, 0.1952, 0.8222], ["F", "4c", 0.2074, 0.2074, 0.1606]], "relaxed_in": "r²SCAN+U (U = 2.5 eV on Fe)", "starting_structure": "a measured one from the Crystallography Open Database"}, "values": {"infrared_active_lines": 22, "strongest_line_cm-1": 444, "its_intensity_km_per_mol": 556, "total_intensity_km_per_mol": 2887, "highest_polar_longitudinal_frequency_cm-1": 598, "lines": [{"frequency_cm-1": 65, "symmetry": "B1", "relative_intensity": null, "raman_active": true, "kinetic_energy": "F 100%"}, {"frequency_cm-1": 82, "symmetry": "E (⊥ c)", "relative_intensity": 0, "raman_active": true, "kinetic_energy": "Fe 61%, F 38%"}, {"frequency_cm-1": 116, "symmetry": "A2", "relative_intensity": null, "raman_active": false, "kinetic_energy": "F 100%"}, {"frequency_cm-1": 142, "symmetry": "E (⊥ c)", "relative_intensity": 1, "raman_active": true, "kinetic_energy": "F 50%, Fe 43%"}, {"frequency_cm-1": 154, "symmetry": "B2", "relative_intensity": null, "raman_active": true, "kinetic_energy": "Fe 69%, F 27%"}, {"frequency_cm-1": 156, "symmetry": "A2", "relative_intensity": null, "raman_active": false, "kinetic_energy": "F 100%"}, {"frequency_cm-1": 162, "symmetry": "E (⊥ c)", "relative_intensity": 0, "raman_active": true, "kinetic_energy": "F 78%, Fe 21%"}, {"frequency_cm-1": 164, "symmetry": "B2", "relative_intensity": null, "raman_active": true, "kinetic_energy": "F 51%, Fe 49%"}, {"frequency_cm-1": 192, "symmetry": "E (⊥ c)", "relative_intensity": 0, "raman_active": true, "kinetic_energy": "F 69%, Fe 27%"}, {"frequency_cm-1": 193, "symmetry": "E (⊥ c)", "relative_intensity": 50, "raman_active": true, "kinetic_energy": "F 75%, Fe 24%"}, {"frequency_cm-1": 202, "symmetry": "B1", "relative_intensity": null, "raman_active": true, "kinetic_energy": "F 100%"}, {"frequency_cm-1": 214, "symmetry": "E (⊥ c)", "relative_intensity": 34, "raman_active": true, "kinetic_energy": "F 62%, Li 19%, Fe 19%"}, {"frequency_cm-1": 240, "symmetry": "A1 (∥ c)", "relative_intensity": 2, "raman_active": true, "kinetic_energy": "Fe 62%, F 38%"}, {"frequency_cm-1": 253, "symmetry": "B1", "relative_intensity": null, "raman_active": true, "kinetic_energy": "F 100%"}, {"frequency_cm-1": 264, "symmetry": "E (⊥ c)", "relative_intensity": 5, "raman_active": true, "kinetic_energy": "F 47%, Li 41%", "motion": "stretches Li–F"}, {"frequency_cm-1": 268, "symmetry": "A2", "relative_intensity": null, "raman_active": false, "kinetic_energy": "F 100%"}, {"frequency_cm-1": 283, "symmetry": "E (⊥ c)", "relative_intensity": 3, "raman_active": true, "kinetic_energy": "F 81%, Fe 18%"}, {"frequency_cm-1": 295, "symmetry": "A1 (∥ c)", "relative_intensity": 98, "raman_active": true, "kinetic_energy": "F 57%, Li 24%, Fe 19%", "motion": "stretches Li–F"}, {"frequency_cm-1": 303, "symmetry": "B2", "relative_intensity": null, "raman_active": true, "kinetic_energy": "F 73%, Li 20%"}, {"frequency_cm-1": 310, "symmetry": "E (⊥ c)", "relative_intensity": 1, "raman_active": true, "kinetic_energy": "F 55%, Fe 23%, Li 21%"}, {"frequency_cm-1": 318, "symmetry": "B2", "relative_intensity": null, "raman_active": true, "kinetic_energy": "F 72%, Li 20%", "motion": "stretches Li–F"}, {"frequency_cm-1": 322, "symmetry": "A1 (∥ c)", "relative_intensity": 0, "raman_active": true, "kinetic_energy": "F 65%, Fe 25%"}, {"frequency_cm-1": 333, "symmetry": "E (⊥ c)", "relative_intensity": 23, "raman_active": true, "kinetic_energy": "F 50%, Li 29%, Fe 22%", "motion": "stretches Fe–F and Li–F"}, {"frequency_cm-1": 343, "symmetry": "E (⊥ c)", "relative_intensity": 36, "raman_active": true, "kinetic_energy": "Li 70%, F 20%", "motion": "stretches Li–F"}, {"frequency_cm-1": 352, "symmetry": "A1 (∥ c)", "relative_intensity": 30, "raman_active": true, "kinetic_energy": "F 87%", "motion": "stretches Fe–F"}, {"frequency_cm-1": 354, "symmetry": "B2", "relative_intensity": null, "raman_active": true, "kinetic_energy": "F 80%", "motion": "stretches Li–F and Fe–F"}, {"frequency_cm-1": 374, "symmetry": "A1 (∥ c)", "relative_intensity": 3, "raman_active": true, "kinetic_energy": "Li 58%, F 29%", "motion": "stretches Li–F"}, {"frequency_cm-1": 403, "symmetry": "E (⊥ c)", "relative_intensity": 11, "raman_active": true, "kinetic_energy": "F 85%", "motion": "stretches Fe–F"}, {"frequency_cm-1": 408, "symmetry": "A1 (∥ c)", "relative_intensity": 16, "raman_active": true, "kinetic_energy": "F 95%", "motion": "stretches Fe–F"}, {"frequency_cm-1": 418, "symmetry": "B2", "relative_intensity": null, "raman_active": true, "kinetic_energy": "F 91%", "motion": "stretches Fe–F"}, {"frequency_cm-1": 444, "symmetry": "E (⊥ c)", "relative_intensity": 100, "raman_active": true, "kinetic_energy": "F 69%, Fe 27%", "motion": "stretches Fe–F"}, {"frequency_cm-1": 453, "symmetry": "B2", "relative_intensity": null, "raman_active": true, "kinetic_energy": "F 57%, Li 29%", "motion": "stretches Fe–F and Li–F"}, {"frequency_cm-1": 462, "symmetry": "E (⊥ c)", "relative_intensity": 75, "raman_active": true, "kinetic_energy": "F 70%, Fe 29%", "motion": "stretches Fe–F"}, {"frequency_cm-1": 474, "symmetry": "A1 (∥ c)", "relative_intensity": 24, "raman_active": true, "kinetic_energy": "F 81%, Fe 19%", "motion": "stretches Fe–F"}, {"frequency_cm-1": 531, "symmetry": "A1 (∥ c)", "relative_intensity": 6, "raman_active": true, "kinetic_energy": "F 99%", "motion": "stretches Fe–F"}, {"frequency_cm-1": 536, "symmetry": "B2", "relative_intensity": null, "raman_active": true, "kinetic_energy": "F 76%", "motion": "stretches Fe–F"}, {"frequency_cm-1": 563, "symmetry": "B2", "relative_intensity": null, "raman_active": true, "kinetic_energy": "F 73%, Fe 25%", "motion": "stretches Fe–F"}]}, "ground_state": {"method": "r²SCAN+U", "program": "dft", "energy_above_hull_meV_per_atom": 0, "magnetic_order": "antiferromagnetic"}, "notes_on_the_results": {"notes": ["The second strongest line, at 295 cm⁻¹, is 98% as strong as the strongest, so a small error could make them change places.", "The Born charges, as means over directions and each element's atoms, are 1.17 for Li, 2.84 for Fe and −1.14 for F. A line's dipole needn't follow from the mean Born charges, since their principal values run from 1.98 to 3.73 for Fe and from −1.92 to −0.68 for F."]}, "run_times": {"this_property": ["r²SCAN+U finite-difference Γ-point phonons with their ground state (18 atoms, 144 k-points, spin-polarised): 17 min on 16 vCPUs (AMD EPYC).", "r²SCAN+U single point with Berry-phase polarisation, 43 runs (18 atoms, 256 k-points, spin-polarised): 21 to 78 s each on 16 vCPUs, summing to 33 min.", "HSE06 single point (18 atoms, 48 k-points, spin-polarised): 22 min on 16 vCPUs (AMD EPYC).", "HSE06 DFPT permittivity and Born charges with their ground state (18 atoms, 48 k-points, further k-points of its own for the field's response, spin-polarised): 9.7 min on 32 vCPUs (AMD EPYC).", "Together these used 24 vCPU-hours."]}}